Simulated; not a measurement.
{"formula": "Sc3Ru", "space_group": "Pnma", "property": "Bader charges", "method": {"name": "r²SCAN, with Bader's analysis of the density", "program": "our DFT code", "known_error": "In our tests on over 100 crystals, our DFT code's and VASP's mean charges of an element differed by 0.01 e in the median, and by about 0.3 e at most, in perchlorates, where our DFT code's match a calculation with all the electrons."}, "notes": ["A Bader charge is not an oxidation state: in a salt it's usually smaller, and in an alloy it also counts how the atoms share the space.", "Our own script averages the atoms' charges, and gives any maximum of the density on a bond between two like atoms of a non-metal or metalloid to those atoms.", "Electrons between the atoms, as in an electride, count as an atom's unless the density has a maximum there."], "values": {"mean_charges_e": {"Sc": 1.11, "Ru": -3.33}, "mean_basin_volumes_Å3": {"Sc": 15.5, "Ru": 38.4}}, "structure": {"cell": {"a": 6.83, "b": 8.431, "c": 5.89}, "sites": [["Sc", "4c", 0.0405, 0.25, 0.1173], ["Sc", "8d", 0.1786, 0.0613, 0.669], ["Ru", "4c", 0.3877, 0.25, 0.968]], "relaxed_in": "r²SCAN", "starting_structure": "a calculated one from the Alexandria database"}, "ground_state": {"method": "r²SCAN", "program": "our DFT code", "energy_above_hull_meV_per_atom": 12, "magnetic_order": "none"}, "run_times": {"this_property": ["Our DFT code, r²SCAN single point with Bader charges (16 atoms, 252 k-points): 22 s on 16 vCPUs (Intel Xeon)."]}}